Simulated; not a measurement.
{"subject": "Segregation of Zr to the coincidence interface of Mo(110) with O-terminated α-quartz SiO2(0001)", "series": ["Guests at the coincidence interface of Mo(110) with O-terminated α-quartz SiO2(0001), in which the guest changes", "Zr at the interfaces of Mo (bcc), in which the other material or the faces that meet changes"], "method": "Plane-wave PAW r²SCAN, at a cutoff of 540 eV, with no spin–orbit coupling, zero-point energy or entropy. The periodic cell has 203 sites and one guest for every 1.19 nm² of the interface, 9.5 Å from its images. Its size is fixed, and its second interface, whose atoms are held, is 12.6 Å away across the Mo. The learned potential PET-MAD proposed forms at the interface from 48 starts. r²SCAN relaxed 8 of those forms, mostly the likeliest to be lowest. The perfect crystal, in a cell of 128 sites, was searched likewise. The starts had the guest both on sites and in holes, and an atom that it replaces goes to the perfect crystal. A guest beside a vacancy wasn't tried, and a large one may lie lower there. Nor was it tried on the sites of the SiO2 or inside that, where it may lie lower. Relaxations ran to 0.015 eV/Å, looser than the program's default, on 3 k-points with a Gaussian smearing of 0.25 eV. Each energy is a single point on 20 k-points, at a smearing of 0.15 eV, with a search for lower electronic states, extrapolated to no smearing. In those the program solves a few k-points and interpolates to the rest, which isn't its default, and the search's trials take a coarser mesh. The other cells' meshes are about as dense. The other methods are such single points on r²SCAN's lowest structures, scaled to their own volume of Mo: PBEsol (510 eV, lengths × 0.9932) and RPBE (510 eV, lengths × 1.008). Neighbours are an element's atoms up to 1.25 times as far as its nearest. A segregation energy is a form's energy less that of the guest's lowest form in the perfect crystal, so a negative one means that the interface binds it. Whether the guest would dissolve or precipitate isn't tested.", "known_errors": "In our tests on 6 cases at interfaces, twice the area moved the lowest segregation energy by 0.04 eV on average (8% of the mean size, and at most 0.11 eV), and the change in the work of separation by 0.07 eV on average (8% of the mean size, and at most 0.18 eV). Harder searches on other potentials found a form over 0.05 eV lower, in the bulk or at the interface, in none of 20 random cases, and on the faces in 4 of 20. None of those tests had a compound wire or SiO2. ", "lab_check": "Too few measurements could be compared to pass or fail our segregation energies at interfaces. Against the only one, a loosely measured enthalpy at Al's interface with Al₂O₃, r²SCAN bound the guest too weakly, by 57% of the measured size.", "clean_interface": {"method": "r²SCAN", "surface_cells_of_wire_and_partner": [17, 6], "angle_between_their_shortest_lattice_vectors_deg": 4.7, "wire_strain_percent": 0, "partner_principal_strains_percent": [-0.9, -4.3], "wire_thickness_A": 12.6, "partner_thickness_A": 11.2, "wire_atoms_in_a_full_layer": 17, "wire_atoms_added_at_the_interface": -1, "wires_outer_layers": [{"atoms": 16, "spacing_from_the_partners_first_layer_A": 1.59}], "pairs_across_the_interface": {"Mo-O": {"shortest_A": 2.06, "within_2.64_A": {"pairs_per_nm2": 23.5, "mean_A": 2.2}}, "Mo-Si": {"shortest_A": 2.78, "within_3.18_A": {"pairs_per_nm2": 8.4, "mean_A": 3.01}}}, "parted_face": "The faces keep the interface's own arrangement or number of atoms, so they aren't both perfect.", "work_of_adhesion_against_a_perfect_face_J_m2": 6.02, "work_of_parting_one_layer_within_the_wire_J_m2": 5.9, "bonds_that_the_partners_bare_face_formed_A": {"O-O": [1.44, 1.45, 1.61, 1.62]}, "partner": "Every layer of it has distorted, by 0.21 to 0.85 Å.", "found_by": "learned potentials' searches over translations and the number of the wire's atoms, with the lowest forms relaxed in r²SCAN. The orientation and termination were chosen, and the interface was kept sharp."}, "in_the_perfect_crystal": [{"form": "in place of Mo", "r²SCAN": {"site_without_the_guest": {"neighbours": "14 Mo at a mean 2.91 Å", "Voronoi_volume_A3": 15.6}, "guest_to_neighbours_A": {"Mo": [2.78, 2.78, 2.78, 2.78, 2.78, 2.78, 2.78, 2.78, 3.17, 3.17, 3.17, 3.17, 3.17, 3.17]}, "guest_Voronoi_volume_A3": 16.4, "largest_move_of_the_host_A": 0.05, "guest_Bader_charge_e": 1.2}}], "at_the_interface": [{"form": "in place of Mo, 0.7 Å from the plane", "such_places_per_nm2": 0.84, "r²SCAN": {"site_without_the_guest": {"neighbours": "3 O at a mean 2.34 Å, 7 Mo at a mean 2.79 Å and 1 Si at a mean 2.95 Å", "Voronoi_volume_A3": 14.3}, "guest_to_neighbours_A": {"O": [2.19, 2.26, 2.3], "Mo": [2.78, 2.79, 2.86, 2.92, 2.97, 3.04, 3.26, 3.34, 3.37], "Si": [2.87]}, "guest_Voronoi_volume_A3": 15.4, "largest_move_of_the_host_A": 0.22, "guest_Bader_charge_e": 1.66, "segregation_energy_eV": -1.99}}, {"form": "in place of Mo, 0.6 Å from the plane", "such_places_per_nm2": 0.84, "r²SCAN": {"site_without_the_guest": {"neighbours": "2 O at a mean 2.26 Å and 6 Mo at a mean 2.76 Å", "Voronoi_volume_A3": 15.3}, "guest_to_neighbours_A": {"O": [2.16, 2.19], "Mo": [2.82, 2.87, 2.9, 2.9, 2.98, 3.0, 3.28, 3.3, 3.34, 3.35]}, "guest_Voronoi_volume_A3": 16.5, "largest_move_of_the_host_A": 0.6, "guest_Bader_charge_e": 1.61, "segregation_energy_eV": -1.92}}, {"form": "in place of Mo, 0.6 Å from the plane", "such_places_per_nm2": 0.84, "r²SCAN": {"site_without_the_guest": {"neighbours": "2 O at a mean 2.24 Å and 6 Mo at a mean 2.77 Å", "Voronoi_volume_A3": 15.3}, "guest_to_neighbours_A": {"O": [2.16, 2.2], "Mo": [2.84, 2.85, 2.9, 2.92, 2.94, 2.99, 3.25, 3.31, 3.32, 3.34]}, "guest_Voronoi_volume_A3": 16.5, "largest_move_of_the_host_A": 0.67, "guest_Bader_charge_e": 1.6, "segregation_energy_eV": -1.89}}, {"form": "in place of Mo, 0.7 Å from the plane (the tightest site)", "such_places_per_nm2": 0.84, "r²SCAN": {"site_without_the_guest": {"neighbours": "3 O at a mean 2.34 Å, 7 Mo at a mean 2.78 Å and 1 Si at a mean 2.90 Å", "Voronoi_volume_A3": 14.2}, "guest_to_neighbours_A": {"O": [2.21, 2.26, 2.31], "Mo": [2.78, 2.81, 2.83, 2.89, 2.99, 3.0, 3.28, 3.29, 3.38], "Si": [2.82]}, "guest_Voronoi_volume_A3": 15.3, "largest_move_of_the_host_A": 0.49, "guest_Bader_charge_e": 1.64, "segregation_energy_eV": -1.88}}, {"form": "in place of Mo, 0.7 Å from the plane", "such_places_per_nm2": 0.84, "r²SCAN": {"site_without_the_guest": {"neighbours": "2 O at a mean 2.13 Å and 6 Mo at a mean 2.77 Å", "Voronoi_volume_A3": 15.2}, "guest_to_neighbours_A": {"O": [2.06, 2.16], "Mo": [2.81, 2.84, 2.9, 2.91, 2.93, 3.18, 3.2, 3.23, 3.29]}, "guest_Voronoi_volume_A3": 17.2, "largest_move_of_the_host_A": 0.15, "guest_Bader_charge_e": 1.67, "segregation_energy_eV": -1.71}}, {"form": "in place of Mo, 0.7 Å from the plane", "such_places_per_nm2": 0.84, "r²SCAN": {"site_without_the_guest": {"neighbours": "2 O at a mean 2.12 Å and 6 Mo at a mean 2.77 Å", "Voronoi_volume_A3": 15.2}, "guest_to_neighbours_A": {"O": [2.06, 2.14], "Mo": [2.84, 2.84, 2.91, 2.92, 2.92, 3.17, 3.17, 3.19, 3.31]}, "guest_Voronoi_volume_A3": 17.3, "largest_move_of_the_host_A": 0.24, "guest_Bader_charge_e": 1.68, "segregation_energy_eV": -1.69}}], "lowest_form": {"segregation_energy_eV": {"r²SCAN": -1.99, "PBEsol": -1.84, "RPBE": -1.77}, "agreement": "The methods agree on the sign. In r²SCAN, PBEsol and RPBE the interface binds the guest. They span 0.22 eV, or 11% of the largest."}, "cohesion": {"method": "The cell is parted between its two materials by 13 Å of vacuum, with a dipole correction, and relaxed. The change in the work of separation is the guest's energy on the faces less that in its lowest form at the interface (Rice and Wang's measure), so a positive one strengthens it and a negative one embrittles it. This is ideal brittle parting, with no plasticity, and it matters only as far as the guest gathers there. r²SCAN relaxed 3 of the potential's forms on the faces. Some places that would also draw an added Mo atom out of the perfect crystal aren't counted for an added guest. The two materials stay joined at the cell's second interface.", "lab_check": "This sort missed its lab check, of the sign of a guest's effect on adhesion. With the guest in the lowest form that counted on either face, r²SCAN (in some cases r²SCAN+rVV10) had the right sign in 12 of 13 cases where it lowers a measured adhesion, and in 6 of 11 where it raises one (3 of 11 before we found values on oxides' faces unsound, and stopped counting them). With the guest kept on the wire's face those were 9 of 13 and 9 of 11. Most of the measurements are loose, and a bare face can be far more reactive than a real one.", "doubts": ["The bare oxygen-rich face is far more reactive than a real one, and the lowest way of pairing its oxygens wasn't searched for.", "Some of these results are doubtful; see the notes after them."], "with_the_guest_on_the_face_of_the_wire": {"form": "in place of Mo, 0.3 Å beyond the outermost plane of the face of Mo", "r²SCAN": {"site_without_the_guest": {"neighbours": "8 Mo at a mean 2.83 Å"}, "guest_off_that_site_A": 0.36, "guest_to_neighbours_A": {"Mo": [2.82, 2.86, 2.87, 2.91, 2.92, 3.18, 3.22, 3.22, 3.32]}, "largest_move_of_the_host_A": 0.11, "guest_Bader_charge_e": 1.08, "change_in_work_function_eV": -0.06, "segregation_energy_eV": -1.21}, "change_in_work_of_separation_eV_per_guest": {"r²SCAN": 0.78, "PBEsol": 0.66, "RPBE": 0.71}, "at_this_coverage": {"r²SCAN": {"J_m2": 0.1, "percent_of_the_clean_work": 1.7}}, "agreement": "The methods agree on the sign. In r²SCAN, PBEsol and RPBE it raises the work of this parting, which may not be the easiest. They span 0.12 eV, or 15% of the largest."}, "with_the_guest_on_the_face_of_the_other_material": "No value is given. That parting may be the easier one.", "notes_on_the_results": {"doubts": ["In r²SCAN, PBEsol and RPBE, on the faces, the cell without the guest is magnetic, and the guest can change its moments.", "The clean Mo parts more easily within itself, so this isn't where the joint would break, and its own atoms may also gain by staying on the other face.", "So its faces are metastable, and the value of a guest that disturbs them is unsure by up to about 4.3 eV."]}}, "structure": {"about": "The lowest form at the interface, relaxed in r²SCAN, in Å, from the guest outwards. The interface is normal to z.", "cell": [[-5.457, 7.718, 0.0], [-11.824, -5.145, 0.0], [0.071, -0.825, 23.797]], "atoms": "Zr 0.00 0.00 0.00; O -1.71 -0.15 1.36; O 0.69 -1.45 1.60; O 1.82 0.77 1.17; Mo 1.21 -2.49 -0.18; Mo -0.86 2.60 -0.51; Mo -2.83 0.11 -0.40; Si 1.55 -0.32 2.39; Mo -0.84 -1.26 -2.50; Mo 2.93 0.01 -0.47; Mo 1.01 1.35 -2.54; Mo 1.88 2.65 -0.22; Mo -1.71 1.32 -2.54; Mo 1.88 -1.21 -2.53; O -2.01 2.63 1.32; O 0.63 0.39 3.50; Si -2.88 -0.81 2.28; O 0.01 2.91 3.08; O -4.04 -0.97 1.09; O 0.53 -4.13 1.08; O 2.88 -0.89 3.10; O -2.38 -2.19 2.89; Mo -3.51 2.59 -0.29; Mo 3.65 -2.44 -0.38; Si -1.20 3.65 2.29; Mo -3.56 -1.25 -2.49; Mo 0.11 -3.79 -2.51; Si 0.24 1.78 4.22; Mo 0.12 3.89 -2.53; Mo 3.72 1.35 -2.56; O 3.50 2.93 1.21; Mo 0.09 0.04 -4.75; O -3.42 -0.02 3.57; Mo 1.00 5.04 -0.23; Mo -0.77 -5.11 -0.42; Mo -2.63 -3.81 -2.42; Si -0.45 -4.70 2.32; Mo -4.47 1.34 -2.56; Mo -4.65 -2.61 -0.23; Mo -2.65 3.89 -2.53; Mo 4.73 2.47 -0.42; Si -1.78 -2.79 4.25; O -1.10 1.55 5.05; Mo -5.41 0.06 -0.31; Mo 2.80 3.91 -2.51; O -0.77 -3.92 3.70; Mo -2.64 0.04 -4.76; Mo 4.66 -1.28 -2.56; O -1.75 -5.00 1.39; Mo 1.01 -2.53 -4.75; Mo -0.82 2.61 -4.77; Mo 5.50 0.01 -0.50; O -0.94 -1.74 5.16; Mo 2.83 0.03 -4.78; Si 2.99 -2.09 4.20; Mo -1.72 -2.52 -4.73; O 1.62 -2.19 5.02; O -4.09 -3.78 1.39; Mo 1.91 2.61 -4.77; O 4.85 -2.90 1.31; O 3.23 -3.47 3.40; O 1.41 2.21 5.25; O -5.05 1.77 2.86; Mo -3.36 -5.04 -0.26; Si -4.47 1.05 4.17; O 3.85 1.74 4.55; Si 4.26 3.99 2.20; Si 0.41 -1.90 6.04; Mo -3.55 2.62 -4.76; Mo 3.68 5.33 -0.48; O 3.22 4.61 3.26; Mo 3.73 -2.53 -4.79; O 5.79 0.66 3.17; O -3.66 1.98 5.23; O 6.57 -0.86 1.08; Si -2.29 1.84 6.08; Si 2.88 1.92 5.82; O -2.96 -3.34 5.20; Mo -6.27 -1.22 -2.51; O 4.19 -1.80 5.22; O 0.65 -0.54 6.89; Si 5.35 1.96 4.01; Mo -4.45 -2.53 -4.75; Mo -0.82 -5.08 -4.76; O -6.91 -0.03 1.25; Mo 6.51 1.30 -2.55; Mo 1.01 5.18 -4.77; Mo -0.81 -1.26 -6.96; Mo 4.64 2.62 -4.77; Mo -5.35 0.04 -4.75; Mo 0.99 1.34 -7.01; Mo -1.72 1.33 -6.98; Mo 5.55 0.05 -4.78; O -6.40 -1.91 3.01; Mo 1.90 -1.23 -6.98; O 2.97 0.57 6.71; Si 7.02 0.18 2.26; O -3.74 -5.68 3.23; O -2.35 0.64 7.16; O -5.71 0.38 4.96; Si 2.68 5.85 4.13; Mo -7.18 1.33 -2.56; O 0.32 -3.11 7.08; Mo -3.53 -5.10 -4.75; O -3.99 -1.28 6.63; O -2.02 3.23 6.88; Mo 7.36 -1.24 -2.54; Mo -3.53 -1.24 -6.96; Si -4.19 -2.80 6.12; Mo 0.10 -3.82 -6.97; Mo 3.73 5.19 -4.76; Si 1.96 -0.15 7.76; Mo 0.11 3.89 -7.01; Mo 3.73 1.33 -7.00; O 3.31 3.18 6.73; O -5.53 -2.87 5.26; O 0.26 4.51 6.89; Si 5.65 -1.99 5.83; Mo -2.63 -3.81 -6.98; Mo -4.45 1.34 -6.98; Mo -2.62 3.90 -7.00; O 6.67 -2.29 4.62; Si -3.17 -0.57 7.84; Mo 2.82 3.90 -7.00; Mo 4.65 -1.26 -7.00; O -0.80 -5.36 6.60; Si -0.78 3.68 7.82; O -0.14 2.37 8.48; O 6.05 -0.60 6.53; O 2.53 -1.50 8.43; Si -0.21 -4.44 7.78; O -2.24 -1.67 8.51; Si -6.76 0.93 6.07; O 1.75 0.85 8.99; Mo 0.07 0.06 -9.20; O -4.36 -3.72 7.42; Mo -6.28 -1.25 -6.98; Mo -2.59 0.03 -9.21; Mo 6.46 1.33 -6.97; Mo 1.01 -2.55 -9.22; Mo 2.84 0.01 -9.20; Mo -1.74 -2.53 -9.19; Mo -0.85 2.64 -9.30; Si 4.06 3.92 7.95; O -1.40 -4.13 8.81; Mo 1.94 2.61 -9.29; O -8.21 1.03 5.40; O -4.13 0.05 8.99; Si 0.64 1.73 9.74; O -4.45 2.59 8.60; O -6.86 -0.04 7.35; Mo -7.17 1.32 -6.97; Si -1.80 -2.78 9.61; Mo 3.71 -2.50 -9.19; Mo -3.52 2.60 -9.24; Mo 7.37 -1.24 -6.98; Si 6.65 0.10 7.84; O 5.44 0.42 8.86; Si 3.21 -2.17 9.72; O 2.99 4.46 9.03; O 5.09 2.96 8.72; O 4.32 -3.12 9.07; Mo -4.43 -2.53 -9.22; Mo -5.34 0.05 -9.18; Mo 1.02 5.17 -9.23; O -0.55 -2.17 10.42; Mo 4.61 2.63 -9.24; Si -4.14 1.49 9.74; Mo 5.53 0.05 -9.24; O -0.19 0.74 10.74; O -2.75 1.76 10.56; Mo -3.52 -5.10 -9.16; Si 5.09 1.73 9.75; O 1.28 2.82 10.77; Mo 3.72 5.20 -9.23; O 2.27 -3.10 10.69; O 3.71 1.68 10.61; Mo 0.98 1.16 -11.33; Mo -6.31 2.63 -9.23; O 3.90 -1.10 10.75; Mo 1.81 -1.27 -11.29; Mo -0.76 -1.31 -11.43; O -2.94 -3.20 10.69; O 7.74 -0.84 8.55; Mo -1.77 1.43 -11.57; Mo -0.02 -3.87 -11.30; Mo -3.49 -1.23 -11.36; Mo 0.01 4.06 -11.34; Mo 3.56 1.24 -11.54; Mo -4.43 1.25 -11.26; O -5.30 1.49 10.91; Mo -2.70 -3.80 -11.51; Mo 4.81 -1.22 -11.45; Mo 2.81 3.74 -11.58; Mo -2.57 3.94 -11.60; O 6.55 -2.11 10.61; Si 7.89 -1.92 9.72; O -5.60 -3.23 10.90; Mo -6.28 -1.16 -11.29; O -2.87 -6.48 10.88; Mo 6.49 1.41 -11.27; Mo -7.16 1.24 -11.41; Mo 7.42 -1.13 -11.34"}, "run_times": ["relaxations with the learned potential PET-MAD, which propose the guest's sites, 3 runs (128 to 203 atoms): 69 to 1,158 s each on 16 vCPUs (Intel Xeon).", "r²SCAN relaxation, 4 runs (128 to 129 atoms): 162 to 2,256 s each on 8 vCPUs (AMD EPYC, Intel Xeon).", "r²SCAN single point, with a search for lower electronic states, in the DFT code, 2 runs (128 to 203 atoms): 38 to 187 s each on one H200.", "r²SCAN single point, with a search for lower electronic states, in the DFT code, 10 runs (128 to 203 atoms): 44 to 247 s each on one H100.", "PBEsol stresses of the perfect crystal, for its lattice, in the DFT code (1 atoms): 5 s on 16 vCPUs (AMD EPYC).", "PBEsol single point, with a search for lower electronic states, in the DFT code, 6 runs (128 to 203 atoms): 31 to 116 s each on one H100.", "PBEsol single point, with a search for lower electronic states, in the DFT code (128 atoms): 36 s on one H200.", "RPBE stresses of the perfect crystal, for its lattice, in the DFT code (1 atoms): 4 s on 16 vCPUs (AMD EPYC).", "RPBE single point, with a search for lower electronic states, in the DFT code, 4 runs (128 to 203 atoms): 20 to 163 s each on one H100.", "RPBE single point, with a search for lower electronic states, in the DFT code, 3 runs (128 to 203 atoms): 29 to 124 s each on one H200.", "r²SCAN relaxation, 2 runs (203 atoms): 14 to 48 s each on one H200.", "r²SCAN relaxation, 9 runs (203 to 204 atoms): 287 to 1,317 s each on 16 vCPUs (AMD EPYC, Intel Xeon).", "r²SCAN relaxation, 9 runs (203 atoms): 23 to 55 s each on one H100."]}